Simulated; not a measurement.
{"formula": "BaSrZn2", "space_group": "Pmc2_1", "property": "plasma frequency and Fermi velocity", "method": {"name": "r²SCAN", "program": "The DFT code and BoltzTraP2 26.3.1", "known_error": "In our tests on 28 metals, its plasma frequencies missed the measured ones by 13% in the median and were mostly too high, most of all in the magnets Fe and FeSn, at 1.7 and 2.6 times the measured."}, "notes": ["BoltzTraP2 interpolated the bands from 1510 irreducible k-points. The sums over the Fermi surface are at 300 K, without spin–orbit coupling. The plasma frequency is Drude's, unscreened. All electrons are taken to have one mean free path λ, which isn't calculated. Correlations that make electrons heavier are left out.", "These are the figures of the magnetic order that is given, and can change much with that order."], "structure": {"cell": {"a": 4.678, "b": 6.188, "c": 9.235}, "sites": [["Ba", "2a", 0, 0.1607, 0], ["Sr", "2b", 0.5, 0.3428, 0.3555], ["Zn", "2a", 0, 0.3347, 0.6538], ["Zn", "2b", 0.5, 0.1833, 0.6945]], "relaxed_in": "r²SCAN", "starting_structure": "a calculated one from the Alexandria database"}, "values": {"plasma_frequency_eV": 1.71, "rms_fermi_velocity_1e5_m_per_s": 3.0, "resistivity_times_mean_free_path_1e-16_ohm_m2": 58.1, "lowest_plasma_frequency_eV": 0.88, "highest_plasma_frequency_eV": 2.57, "resistivity_times_mean_free_path_along_best_axis_1e-16_ohm_m2": 29.6, "resistivity_times_mean_free_path_along_worst_axis_1e-16_ohm_m2": 174}, "ground_state": {"method": "r²SCAN", "program": "dft", "energy_above_hull_meV_per_atom": null, "magnetic_order": "antiferromagnetic"}, "notes_on_the_results": {"notes": ["The plasma frequency is 2.57 eV along a, 1.17 along c and 0.88 along b, with a root mean square of 1.71. On their own k-mesh, these sums have 0.41 states per eV and atom at the Fermi level.", "The resistivity times λ is 29.6 × 10⁻¹⁶ Ω m² along a, 82.3 along c and 174 along b, with a harmonic mean of 58.1.", "The remaining notes are on the crystal's structure and ground state.", "The spin density's absolute value adds up to 1.13 μB per formula unit, and the moments within atomic spheres, without their signs, to 0.10. Before it's relaxed, this state lies 11.6 meV per atom below the one without spin. DFT often gives a metal weak moments that the real one lacks, so this one's may not be real.", "The energy above the hull has no value, since the competing phases weren't searched for spins that no one atom holds, which could lower them too. The crystal's state without spin lies at least 28 meV per atom above the hull, by our list of measured and predicted phases in the same method, and perhaps much more. Another structure of this formula, one from Alexandria in space group R3m, lies 28 meV per atom below the crystal's state without spin."]}, "run_times": {"this_property": ["r²SCAN single point with band energies, 5 runs (8 atoms, 320 k-points, spin-polarised): from 4.8 min (bands at 84 k-points) to 7.6 min (bands at 320 k-points) on 4 vCPUs (Intel Xeon), summing to 31 min.", "r²SCAN single point with band energies, 2 runs (8 atoms, 320 k-points, spin-polarised): 4.0 min (bands at 588 k-points) and 14 min (bands at 1,510 k-points) on 16 vCPUs (Intel Xeon).", "BoltzTraP2, band interpolation and Boltzmann transport, 4 runs (8 atoms): from 5 s (10 bands, 84 irreducible k-points) to 14 s (12 bands, 1,510 irreducible k-points) on 4 vCPUs, summing to 30 s.", "Together these used 7.0 vCPU-hours."]}}